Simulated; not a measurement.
{"formula": "V2C", "space_group": "Pbcn", "property": "sound speeds, the Debye temperature, and rough estimates of the thermal conductivity", "method": {"name": "Christoffel's equation for sound, starting from the crystal as relaxed in rVV10", "program": "VASP 6.6.1", "run_in": "rVV10", "by_quantity": ["Debye temperature, longitudinal speed of sound, transverse speed of sound: rVV10, from the elastic constants"], "in_general": "The elastic constants, from strained cells in the ground state's own method, give the speeds and the Debye temperature. Cahill's model gives the conductivity of a glass, and Slack's formula a rough one for the crystal, with no scattering calculated and the anharmonicity guessed from Poisson's ratio. In our test on 51 measured crystals, with r²SCAN's elastic constants, Slack's was typically off by a factor of 2.6, either way. The ground state's own program gives the stresses. Our own scripts fit the elastic constants to them, and apply the published formulas."}, "structure": {"cell": {"a": 4.559, "b": 5.775, "c": 5.049}, "sites": [["V", "8d", 0.2441, 0.1175, 0.0768], ["C", "4c", 0, 0.3736, 0.25]], "relaxed_in": "rVV10", "starting_structure": "a measured one from the Crystallography Open Database"}, "values": {"longitudinal_sound_speed_of_a_polycrystal_in_km/s": 8.32, "shear_sound_speed_of_a_polycrystal_in_km/s": 4.51, "Debye_mean_of_the_sound_speeds_in_km/s": 5.03, "highest_sound_speed_in_any_direction_in_km/s": 8.53, "lowest_sound_speed_in_any_direction_in_km/s": 4.12, "acoustic_impedance_of_a_polycrystal_in_MRayl": 47.3, "Debye_temperature_from_the_elastic_constants_in_K": 672, "least_lattice_thermal_conductivity_at_300_K_by_Cahill's_model_in_W/(m_K)": 1.43, "lattice_thermal_conductivity_at_300_K_by_Slack's_formula_in_W/(m_K)": null}, "notes_on_the_results": {"notes": ["Sound, from the elastic constants by VASP's rVV10: in a polycrystal 8.32 km/s lengthwise and 4.51 in shear, from a bulk modulus of 239 GPa, a shear modulus of 116 GPa and a density of 5.69 g/cm³. Its acoustic impedance is 47.3 MRayl.", "The three waves' speeds in km/s are 8.37, 4.77 and 4.61 along a; 8.05, 4.77 and 4.39 along b; 8.42, 4.61 and 4.39 along c. Over all directions they range from 4.12 to 8.53.", "Debye temperature: 672 K, from a mean speed of 5.03 km/s, which is over the single crystal's directions and weights the slowest waves most.", "Cahill's model gives 1.43 W/(m K) at 300 K for the conductivity that its lattice would have as a glass, which is roughly the least that it could have.", "In rVV10 it is a metal, whose electrons carry and scatter heat, so Slack's estimate is left out."]}, "run_times": {"this_calculation": ["The learned potential PET-OMat, finite-difference Hessian to precondition DFT's relaxation, 6 runs (12 atoms): 12 to 37 s each on 4 vCPUs, summing to 1.9 min.", "VASP, rVV10 relaxation in a fixed cell for the elastic constants, 6 runs (12 atoms, 1,560 k-points): from 36 min (4 steps) to 46 min (3 steps) on 16 vCPUs, summing to 4.1 h.", "Together these used 65 vCPU-hours."]}}